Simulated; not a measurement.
{"formula": "PuMo6Se8", "space_group": "R-3", "property": "band gap", "method": {"name": "HSE06, without phonons or spin–orbit coupling", "program": "dft", "known_error": "In our tests HSE06 left no gap in two magnets that are measured to have one of about 1 eV or more."}, "notes": ["The calculation keeps the crystal's symmetry, so it could miss a gap that needs orbitals or charges to order, or atoms to pair.", "The remaining notes are on the crystal's structure and ground state.", "A partly filled 5f shell has several states in r²SCAN, and a calculation can end in one that is up to 0.1 eV per atom above the lowest, with another gap and another ranking of the magnetic orders. In our tests, r²SCAN's volumes for metals with moments on plutonium ran from 6% too small to 10% too large.", "The ground state's moments on plutonium are the spins alone, without the orbital moments that spin–orbit coupling brings. The real moments on plutonium, and their order, may be quite different, and in many such metals they vanish.", "DFT can miss strong correlation in the 5f bands of plutonium, so the real states at the Fermi level may be quite different.", "r²SCAN can give a metal moments that are too large, or that the real one lacks, and can choose the wrong order."], "caution": "The crystal's structure or ground state is in some doubt; see the notes after the results.", "values": {"band_gap_eV": 0.0}, "structure": {"cell": {"a": 9.506, "c": 11.979}, "sites": [["Pu", "3a", 0, 0, 0], ["Mo", "18f", 0.0164, 0.169, 0.4075], ["Se", "6c", 0, 0, 0.2408], ["Se", "18f", 0.0042, 0.6284, 0.7496]], "relaxed_in": "r²SCAN", "starting_structure": "a calculated one from the Materials Project"}, "ground_state": {"method": "r²SCAN", "program": "dft", "energy_above_hull_meV_per_atom": 0, "band_gap_eV": 0.0, "band_gap_with_spin_orbit_eV": 0.0, "magnetic_order": "antiferromagnetic", "kind_of_order_is_decided_in_this_method": false}, "notes_on_the_results": {"notes": ["The remaining notes are on the crystal's structure and ground state.", "The magnetic order is undecided, since the lowest states are too close to rank with confidence.", "In its magnetic order, a distortion strains the crystal by up to 0.3% and shifts atoms by up to 0.02 Å, which is averaged out in the structure that is given."]}, "run_times": {"this_property": ["HSE06 single point with band energies (30 atoms, 18 k-points, bands at 13 k-points, spin-polarised): 3.2 h on 32 vCPUs (AMD EPYC).", "PBEsol+U single point, with its SCF unconverged (30 atoms, 9 k-points, spin-polarised): 73 s on 16 vCPUs (AMD EPYC).", "PBEsol+U single point, with its SCF unconverged, 3 runs (30 atoms, 9 k-points, spin-polarised): 6.0 to 11 min each on 4 vCPUs (AMD EPYC), summing to 25 min.", "PBEsol+U single point, 3 runs (30 atoms, 9 k-points, spin-polarised): 5.0 to 8.8 min each on 16 vCPUs (AMD EPYC), summing to 20 min.", "PBEsol+U single point (30 atoms, 9 k-points, spin-polarised): 1.9 min on 4 vCPUs (AMD EPYC).", "PBEsol+U search for the lowest filling of the orbitals, with its SCF unconverged (30 atoms, 9 k-points, spin-polarised, light settings): 5.9 min on 4 vCPUs (AMD EPYC).", "HSE06 single point with band energies, with its SCF unconverged, 6 runs (30 atoms, 18 k-points, bands at 13 k-points, spin-polarised): 7.6 to 14 min each on 32 vCPUs (AMD EPYC), summing to 63 min.", "Together these used 143 vCPU-hours."]}}